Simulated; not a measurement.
{"formula": "Li2CuPtO4", "space_group": "P2/m", "property": "magnetic ground state among collinear orders", "method": {"name": "r²SCAN", "program": "dft", "known_error": "On insulators without a U in our tests, it told rightly whether a magnet has a net moment or is an antiferromagnet in 124 of 135, missed measured ordered moments by 0.4 μB on average, and gave an order to 9 of 22 that really have none. Its competing phases and elements may have used any of our builds. Put on one zero, their energies agreed within 0.13 meV per atom in nine of ten, but about one magnetic run in fifty ended in another state."}, "notes": ["The moments are spins alone, and a site's is that within a sphere whose radius is about 0.4 of its atom's shortest bond.", "A label such as O2 counts that element's sites, in the structure's order.", "The values with spin–orbit coupling rest on a further run, with no atom moved and the spins started along c. All the others leave it out.", "r²SCAN binds monovalent Cu in oxides too weakly against divalent Cu and the metal, by about 0.1 eV for each Cu atom in our test against measurement. So it makes Cu₂O unstable against CuO and Cu, though the real one is stable."], "caution": "Some of these results are doubtful; see the notes after them.", "values": {"magnetic_order": "antiferromagnetic", "kind_of_order_is_decided_in_this_method": true, "net_moment_μB_per_formula_unit": 0.0, "site_moments_μB": {"Cu": [0.63, -0.63], "O2": [0.17, -0.17, 0.0]}, "with_spin_orbit": {"sizes_of_spin_moments_μB": {"Cu": 0.63, "O": {"from": 0.0, "to": 0.17}}}, "without_it_on_the_same_k_points": {"sizes_of_spin_moments_μB": {"Cu": 0.63, "O": {"from": 0.0, "to": 0.17}}}, "list_of_orders": [{"order": "spins opposed in half of the Cu–Cu pairs at 2.93 Å, none at 5.30 Å and all at 5.61 Å", "energy_meV_per_magnetic_atom": -4.3}, {"order": "the ground state's order (spins opposed in half of the Cu–Cu pairs at 2.93 Å, half at 5.30 Å and half at 5.61 Å)", "energy_meV_per_magnetic_atom": -4.2}, {"order": "spins opposed in half of the Cu–Cu pairs at 2.93 Å, all at 5.30 Å and none at 5.61 Å", "energy_meV_per_magnetic_atom": -4.1}, {"order": "spins opposed in half of the Cu–Cu pairs at 2.93 Å, all at 5.30 Å and all at 5.61 Å", "energy_meV_per_magnetic_atom": -3.1}, {"order": "parallel spins", "energy_meV_per_magnetic_atom": 0}, {"order": "spins opposed in all of the Cu–Cu pairs at 2.93 Å, all at 5.30 Å and none at 5.61 Å", "energy_meV_per_magnetic_atom": 8.8}]}, "structure": {"cell": {"a": 5.302, "b": 2.927, "c": 5.665, "beta": 118.57}, "sites": [["Li", "1a", 0, 0, 0], ["Li", "1h", 0.5, 0.5, 0.5], ["Cu", "1c", 0, 0, 0.5], ["Pt", "1e", 0.5, 0.5, 0], ["O", "2m", 0.447, 0, 0.2197], ["O", "2n", 0.0675, 0.5, 0.7568]], "relaxed_in": "r²SCAN", "starting_structure": "a calculated one from the Alexandria database"}, "ground_state": {"method": "r²SCAN", "program": "dft", "energy_above_hull_meV_per_atom": 41}, "notes_on_the_results": {"notes": ["By their coarse meshes of k-points, the list's energies can be several meV off.", "Spins are opposed in half of the Cu–Cu pairs at 2.93 Å. The spins form (1 1 −2) layers 2.0 Å apart, two up and two down.", "This is the lowest state found from 13 collinear starts. The list's distances and energies, per Cu, are from rougher runs with fewer k-points, on the structure relaxed from parallel spins. With the two compared states relaxed and with the full k-points, this state lies 5.1 meV per Cu below parallel spins. The order that is lowest in the list has no final run to set against this one, so the pattern of the opposed spins is in doubt. In rougher runs, whose k-points may differ, another magnetic order lies only 2.3 meV per Cu above the one that is given, and has a gap in r²SCAN that is about 0.4 eV narrower. The list leaves out further states, from −3.1 up.", "By our own fit to the orders' energies, the couplings compete. So a non-collinear order, which this search leaves out, is likely to be lower on the undistorted crystal, although this order's distortion can make up for that.", "In its magnetic order, a distortion shifts atoms by up to 0.07 Å, which is averaged out in the structure that is given.", "Without a U, the gap in r²SCAN of a compound with moments on an open d shell can be several times too narrow."]}}